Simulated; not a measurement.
{"formula": "Cu4SiP8", "space_group": "I4_1/a", "property": "point defect", "of": {"defect": "interstitial H"}, "method": {"name": "HSE06 supercell at one k-point, with the atoms held where r²SCAN left them after a search in PBEsol, and corrected for its size", "program": "VASP 6.6.1, with our DFT code for the band gap and the permittivities, our DFT code for the step to the valence-band top, and pydefect 0.10.1 for the correction", "known_error": "This sort of defect wasn't checked systematically, but donors' levels deeper than 0.1 eV were 0.3 eV from measured ones on average, and anion vacancies' 0.5 eV. Any check of this hybrid's levels against measurement, here or in the notes, used r²SCAN's step from the supercell's highest filled level to the valence-band top. None was repeated with the hybrid's own step, which is used here. That step is calculated in our DFT code, and is taken to be the same in VASP."}, "notes": ["Charges from +1 to −1 were calculated, in a supercell of 78 atoms whose images lie 12.1 Å apart. There, at one mean-value k-point, away from Γ, VASP relaxed 14 defect structures with PBEsol, and then, with r²SCAN, the best at each charge that the defect held. A relaxation stops, often at its first step in the second functional, once it is predicted to gain under 4 meV more in the first or 8 meV in the second, and that gain is counted. One that runs out of steps may have up to 50 meV left. The size correction (after Kumagai and Oba) uses a static permittivity of 15.1 to 15.5 by axis.", "Only its likeliest places were calculated, so a lower one may have been missed. Only the nearest neighbours are listed, so longer bonds may be left out.", "The remaining notes are on the crystal's structure and ground state.", "The gap in r²SCAN is typically 20 to 30% too narrow, by our tests."], "values": {"host_band_gap_eV": 1.92, "stable_charges": [1, -1], "transition_levels": [{"charges": "+1/-1", "above_valence_band_eV": 1.18, "below_conduction_band_eV": 0.75}]}, "structure": {"origin_choice": 2, "cell": {"a": 12.182, "c": 5.7}, "sites": [["Cu", "16f", 0.0121, 0.0481, 0.6893], ["Si", "4a", 0, 0.25, 0.125], ["P", "16f", 0.0886, 0.1356, 0.3715], ["P", "16f", 0.1536, 0.4776, 0.1041]], "relaxed_in": "r²SCAN", "starting_structure": "a calculated one from the Materials Project"}, "ground_state": {"method": "r²SCAN", "program": "our DFT code", "energy_above_hull_meV_per_atom": 8, "magnetic_order": "none"}, "notes_on_the_results": {"notes": ["VASP then ran HSE06 on three of the defect's structures and on the perfect cell, with the atoms held. Those are the states that were stable in r²SCAN or might become so, and the hybrid hasn't tested any other charge. The valence-band top is the perfect cell's highest level, moved by HSE06's own step from its k-point to the true top, and the gap of 1.9 eV is HSE06's by our DFT code. The step from the perfect cell's highest filled level to the valence-band top is 0.23 eV, by two HSE06 runs in our DFT code on r²SCAN's structures: the perfect supercell at its one k-point, and the crystal's own cell on a k-mesh. Having only one k-point shifts that level, usually downwards through the exact exchange, and counting the step from it cancels that error.", "As the Fermi level rises through the gap, the defect's charge goes from +1 to −1. (+1/−1) lies 1.18 eV above the valence-band top and 0.75 eV below the conduction-band bottom. It takes more than one electron at once (negative U), and there the charge 0 lies 0.46 eV higher.", "Counting from the valence-band top, the study from r²SCAN's energies, in the same gap, has (+1/−1) at 1.27 eV.", "At a charge of +1, it has 1 P at 1.46 Å. At a charge of −1, it has 1 P at 1.43 Å."]}, "run_times": {"this_property": ["Our DFT code, r²SCAN single point (26 atoms, 24 k-points): 16 s on 4 vCPUs (AMD EPYC).", "Our DFT code, HSE06 single point with band energies (26 atoms, 45 k-points, bands at 4 k-points): 5.0 min on 16 vCPUs (AMD EPYC).", "Our DFT code, r²SCAN single point with band energies (26 atoms, 45 k-points, bands at 4 k-points): 15 s on 4 vCPUs (AMD EPYC).", "Our DFT code, r²SCAN DFPT Γ-point phonons, permittivity and Born charges with their ground state (26 atoms, 45 k-points, further k-points of its own for the field's response): 1.7 min on 16 vCPUs (AMD EPYC).", "pydefect, finite-size charge corrections, 16 runs: 2 to 3 s each on 4 vCPUs, summing to 34 s.", "Our DFT code, HSE06 single point of the perfect supercell for the step to the valence-band top (78 atoms, 1 k-point): 15 s on 16 vCPUs (Intel Xeon).", "Our DFT code, HSE06 single point with band edges for the step to the valence-band top (26 atoms, 45 k-points): 42 s on 16 vCPUs (Intel Xeon).", "Its runs, timed or not, include those on the perfect crystal, and the semilocal search for the defect's structures."]}}